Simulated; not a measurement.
{"formula": "Ca2Sb2S5", "space_group": "P2_1/c", "property": "point defect", "of": {"defect": "Pr on Ca's site", "site": ["Ca", "4e", 0.3342, 0.231, 0.1672]}, "method": {"name": "HSE06 supercell at one k-point, with the atoms held where r²SCAN+rVV10 left them after a search in PBEsol, and corrected for its size, with the 4f electrons of Pr held in the core, as many as Pr³⁺ has", "program": "VASP 6.6.1, with our DFT code for the band gap and the permittivities, and pydefect 0.10.1 for the correction", "known_error": "This sort of defect wasn't checked systematically, but donors' levels deeper than 0.1 eV were 0.3 eV from measured ones on average, and anion vacancies' 0.5 eV; any level at which the 4f shell of Pr gains or loses an electron is missing, and so is any charge that needs one."}, "notes": ["Charges from +1 to −1 were calculated, in a supercell of 72 atoms whose images lie 11.4 Å apart. There, at one mean-value k-point, away from Γ, VASP relaxed twelve defect structures with PBEsol, and then, with r²SCAN+rVV10, the best at each charge that the defect held. A relaxation stops, often at its first step in the second functional, once it is predicted to gain under 4 meV more in the first or 8 meV in the second, and that gain is counted. One that runs out of steps may have up to 50 meV left. The size correction (after Kumagai and Oba) uses a static permittivity of 12.1 to 19.0 by axis. Of two sites it is on the one that is lowest at a charge of +1, by 0.31 eV in PBEsol. Its other charges were started only there, and on another site its levels may differ.", "Only the nearest neighbours are listed, so longer bonds may be left out.", "The remaining notes are on the crystal's structure and ground state.", "The gap in r²SCAN+rVV10 is typically 20 to 30% too narrow, by our tests."], "caution": "Some of these results are doubtful; see the notes after them.", "values": {"host_band_gap_eV": 2.14, "stable_charges": null, "transition_levels": [{"charges": "+1/0", "above_valence_band_eV": null, "below_conduction_band_eV": null}, {"charges": "0/-1", "above_valence_band_eV": null, "below_conduction_band_eV": null}]}, "structure": {"cell": {"a": 15.04, "b": 5.689, "c": 11.33, "beta": 111.17}, "sites": [["Ca", "4e", 0.1059, 0.2211, 0.3068], ["Ca", "4e", 0.3342, 0.231, 0.1672], ["Sb", "4e", 0.124, 0.7421, 0.5721], ["Sb", "4e", 0.3846, 0.6596, 0.9467], ["S", "4e", 0.0976, 0.7225, 0.2754], ["S", "4e", 0.1209, 0.191, 0.0633], ["S", "4e", 0.2983, 0.7309, 0.1581], ["S", "4e", 0.3044, 0.2206, 0.4033], ["S", "4e", 0.4998, 0.0111, 0.6534]], "relaxed_in": "r²SCAN+rVV10", "starting_structure": "a measured one from the Crystallography Open Database"}, "ground_state": {"method": "r²SCAN+rVV10", "program": "our DFT code", "energy_above_hull_meV_per_atom": 1, "magnetic_order": "none"}, "notes_on_the_results": {"notes": ["VASP then ran HSE06 on four of the defect's structures and on the perfect cell, with the atoms held. Those are the states that were stable in r²SCAN or might become so, and the hybrid hasn't tested any other charge. The valence-band top is the perfect cell's highest level, moved by r²SCAN's step from its k-point to the true top, and the gap of 2.1 eV is HSE06's by our DFT code. These values leave out spin–orbit coupling, which narrows the ground state's gap by 0.05 eV.", "As the Fermi level rises through the gap, the defect's charge seems to go from +1 to 0, then −1. (+1/0) isn't settled: at a charge of 0, the study in r²SCAN, with self-interaction taken out, traps its electron, and the hybrid binds it less than that study does, and by under 0.6 eV if at all, on a structure from that study. Whatever that state's energy, the charges +1 and −1 cross 2.13 eV above the valence-band top and 0.01 eV below the conduction-band bottom, so the donor level is at least that deep. (0/−1) isn't settled: at a charge of 0, the study in r²SCAN, with self-interaction taken out, traps its electron, and the hybrid binds it less than that study does, and by under 0.6 eV if at all, on a structure from that study. The charge of −1 may not be stable at all, since the state at a charge of 0 may lie lower.", "Counting from the valence-band top, the study from r²SCAN+rVV10's energies, in the same gap, has (+1/0) at 1.83 eV. That study's energy at a charge of 0 isn't plain r²SCAN's, whose self-interaction tends to spread a carrier. The trapped electron's energy is taken from its orbital, as calculated in the same structure without that carrier.", "At a charge of +1, it has 7 S at 2.88 to 2.99 Å, where Ca had 7 S at 2.87 to 3.00 Å. At a charge of −1, it has 7 S at 2.79 to 3.09 Å, where Ca had 7 S at 2.87 to 3.00 Å, and one Sb atom has moved 0.8 Å off its site.", "With self-interaction taken out, the study in r²SCAN traps an electron 0.31 eV from the conduction-band bottom, at a charge of 0. Methods can differ by half an eV or more on such a carrier, even on one structure.", "The 4f electrons of Pr are held in the core, so any band edge, level or trapping that they would bring is left out. At a charge of −1 the extra electrons spread widely from each of the search's usual starting structures that settled in PBEsol, whose conduction band lies too low. So four distorted starting structures were relaxed again at a k-point where that band lies 0.15 eV higher. The lowest structure that kept those electrons localised was relaxed in r²SCAN+rVV10 at the usual k-point, and kept them there too.", "These further numbers aren't settled. A state at a charge of 0 isn't counted, since a carrier is bound less than in r²SCAN with its self-interaction taken out. If it is counted, then by HSE06's own states, at +1, 0 and −1, (+1/0) lies 0.01 eV inside the conduction band.", "No starting structure put a second electron into the first one's distortion, so a state with two may lie lower than any here, which would deepen its level or add one."]}, "run_times": {"this_property": ["Our DFT code, r²SCAN single point (36 atoms, 12 k-points): 28 s on 4 vCPUs (AMD EPYC).", "Our DFT code, r²SCAN single point (36 atoms, 48 k-points): 23 s on 16 vCPUs (AMD EPYC).", "Our DFT code, r²SCAN single point with band energies, 6 runs (36 atoms, 12 k-points): from 13 s (bands at 10 k-points) to 52 s (bands at 60 k-points) on 16 vCPUs (AMD EPYC), summing to 2.6 min.", "Our DFT code, HSE06 single point with band energies (36 atoms, 12 k-points, bands at 2 k-points): 3.6 min on 32 vCPUs (Intel Xeon).", "Our DFT code, r²SCAN single point with band energies (36 atoms, 30 k-points, bands at 4 k-points): 25 s on 16 vCPUs (Intel Xeon).", "Our DFT code, r²SCAN DFPT Γ-point phonons, permittivity and Born charges with their ground state (36 atoms, 18 k-points): 92 min on 16 vCPUs (Intel Xeon).", "pydefect, finite-size charge corrections, 23 runs: 2 to 4 s each on 4 vCPUs, summing to 56 s.", "Its runs, timed or not, include those on the perfect crystal, and the semilocal search for the defect's structures."]}}